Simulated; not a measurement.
{"formula": "CrThS3", "space_group": "Pnma", "property": "altermagnetism and spin splitting", "method": {"name": "r²SCAN", "program": "dft", "known_error": "Its classing of a given order agreed with a second analysis for all 137 antiferromagnets in our tests, so it is as sure as the calculated order and structure."}, "notes": ["These values belong to the calculated collinear order, which may well not be the real one, and another order would have others.", "The values leave out spin–orbit coupling.", "The remaining notes are on the crystal's structure and ground state.", "r²SCAN can choose the wrong magnetic order, or give one to a crystal that really has none."], "caution": "The crystal's structure or ground state is in some doubt; see the notes after the results.", "structure": {"cell": {"a": 7.478, "b": 8.921, "c": 6.239}, "sites": [["Cr", "4a", 0, 0, 0], ["Th", "4c", 0.1166, 0.25, 0.452], ["S", "4c", 0.4599, 0.25, 0.6352], ["S", "8d", 0.1673, 0.5567, 0.6757]], "relaxed_in": "r²SCAN", "starting_structure": "a calculated one from the Materials Project"}, "values": {"is_altermagnet": false, "largest_spin_moment_within_a_sphere_μB": 3.26, "best_other_order_less_best_altermagnet_meV_per_magnetic_atom": -3.0}, "ground_state": {"method": "r²SCAN", "program": "dft", "energy_above_hull_meV_per_atom": 0, "magnetic_order": "antiferromagnetic"}, "notes_on_the_results": {"notes": ["In the calculated order, spins are parallel out to 4.46 Å, and opposed in half of the Cr–Cr pairs at 4.87 Å and in none at 6.24 Å. The real crystal's pattern can be another.", "It isn't an altermagnet, since a translation takes one spin's atoms to the other's, which makes the two spins' bands the same at every k-point. Of the orders that were searched, the best altermagnet lies 3 meV per Cr higher.", "The remaining notes are on the crystal's structure and ground state.", "In its magnetic order, a distortion shifts atoms by up to 0.03 Å, which is averaged out in the structure that is given.", "Without a U, the gap in r²SCAN of a compound with moments on an open d shell can be several times too narrow."]}}